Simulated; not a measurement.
{"formula": "Ca2ZnP", "space_group": "Amm2", "property": "plasma frequency and Fermi velocity", "method": {"name": "r²SCAN", "program": "The DFT code and BoltzTraP2 26.3.1", "known_error": "In our tests on 28 metals, its plasma frequencies missed the measured ones by 13% in the median and were mostly too high, most of all in the magnets Fe and FeSn, at 1.7 and 2.6 times the measured."}, "notes": ["BoltzTraP2 interpolated the bands from 864 irreducible k-points. The sums over the Fermi surface are at 300 K, without spin–orbit coupling. The plasma frequency is Drude's, unscreened. All electrons are taken to have one mean free path λ, which isn't calculated. Correlations that make electrons heavier are left out."], "caution": "Some of these results are doubtful; see the notes after them.", "structure": {"cell": {"a": 4.058, "b": 4.25, "c": 10.843}, "sites": [["Ca", "2a", 0, 0, 0], ["Ca", "2b", 0.5, 0, 0.2788], ["Zn", "2a", 0, 0, 0.708], ["P", "2b", 0.5, 0, 0.5633]], "relaxed_in": "r²SCAN", "starting_structure": "a calculated one from the Alexandria database"}, "values": {"plasma_frequency_eV": 2.64, "rms_fermi_velocity_1e5_m_per_s": 5.23, "resistivity_times_mean_free_path_1e-16_ohm_m2": 38.4, "lowest_plasma_frequency_eV": 0.81, "highest_plasma_frequency_eV": 4.41, "resistivity_times_mean_free_path_along_best_axis_1e-16_ohm_m2": 14.2, "resistivity_times_mean_free_path_along_worst_axis_1e-16_ohm_m2": 294}, "ground_state": {"method": "r²SCAN", "program": "dft", "energy_above_hull_meV_per_atom": 108, "magnetic_order": "none"}, "notes_on_the_results": {"notes": ["The plasma frequency is 4.41 eV along b, 0.87 along c and 0.81 along a, with a root mean square of 2.64. On their own k-mesh, these sums have 0.23 states per eV and atom at the Fermi level.", "The resistivity times λ is 14.2 × 10⁻¹⁶ Ω m² along b, 228 along c and 294 along a, with a harmonic mean of 38.4.", "Its free electrons move almost only along one direction. Such a metal often opens a gap by a Peierls distortion, which needs a larger cell or less symmetry than the relaxation allows."]}, "run_times": {"this_property": ["r²SCAN single point with band energies, 4 runs (4 atoms, 480 k-points): from 19 s to 22 s (both of those: bands at 320 k-points) on 4 vCPUs (Intel Xeon), summing to 82 s.", "r²SCAN single point with band energies (4 atoms, 480 k-points, bands at 864 k-points): 16 s on 16 vCPUs (Intel Xeon).", "BoltzTraP2, band interpolation and Boltzmann transport, 3 runs (4 atoms, 2 bands): from 2 s (156 irreducible k-points) to 5 s (864 irreducible k-points) on 4 vCPUs (AMD EPYC), summing to 10 s.", "Together these used 10 vCPU-minutes."]}}